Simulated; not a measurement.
{"formula": "Li4Fe3Sn2V3O16", "space_group": "P1", "property": "Mössbauer parameters", "of": {"nucleus": "119Sn"}, "method": {"name": "r²SCAN", "program": "dft", "known_error": "In our tests its isomer shifts missed 27 measured ones by 0.12 mm/s on average, and its splittings were typically a quarter off, and too large for tin(II)."}, "notes": ["The parameters are for atoms at rest. Velocities are for the γ ray of 23.87 keV. They are calculated without the U, on the structure and in the magnetic order that r²SCAN+U gave. The splitting has the sign of eQVzz, for the excited level's tabulated quadrupole moment Q of −132 mb (Stone, IAEA, INDC(NDS)-0833, 2021). A site's number counts its element's sites in the structure's order.", "The hyperfine field rests on the calculated magnetic order, leaves out its orbital and dipolar parts, and isn't given as a value. At Sb in Pd₂MnSb it was 15% too large (Phys. Rev. C 13, OSTI 7362589).", "The isomer shift is against CaSnO₃ or SnO₂, from the density at the nucleus by a straight line that is fitted to the measured shifts of 27 sites. How well it ranks similar crystals hasn't been tested.", "Spin–orbit coupling is left out, which can move the gradients at and beside Sn. In our tests it moved some heavy elements' by next to nothing, and Bi's in Bi₂Se₃ by over half.", "The gradients are those of the magnetic state, whose order, uneven filling of the orbitals or slight distortion can give a site a gradient or an asymmetry that the structure's symmetry forbids.", "The remaining notes are on the crystal's structure and ground state.", "In our tests on oxides, the gap in r²SCAN with a U missed measured ones by 0.5 eV on average, and was about as often too wide as too narrow.", "r²SCAN+U can choose the wrong magnetic order, or give one to a crystal that really has none."], "caution": "The crystal's structure or ground state is in some doubt; see the notes after the results.", "values": {"sites": {"Sn1": {"isomer_shift_mm_per_s": 0.22, "quadrupole_splitting_mm_per_s": -0.22, "Vzz_1e21_V_per_m2": 2.42, "asymmetry": 0.74, "Vzz_axis": "at 17° to its shortest bond (to O)", "contact_hyperfine_field_T": null}, "Sn2": {"isomer_shift_mm_per_s": 0.24, "quadrupole_splitting_mm_per_s": 0.23, "Vzz_1e21_V_per_m2": -2.66, "asymmetry": 0.37, "Vzz_axis": "at 41° to its shortest bond (to O)", "contact_hyperfine_field_T": null}}, "mean_isomer_shift_mm_per_s": 0.23}, "structure": {"cell": {"a": 5.894, "b": 5.924, "c": 9.663, "alpha": 89.82, "beta": 90.11, "gamma": 119.8}, "sites": [["Li", "1a", 0, 0, 0], ["Li", "1a", 0.0016, 0.0016, 0.5016], ["Li", "1a", 0.3201, 0.6678, 0.0992], ["Li", "1a", 0.6527, 0.332, 0.5996], ["Fe", "1a", 0.6536, 0.8262, 0.7822], ["Fe", "1a", 0.8275, 0.1712, 0.2823], ["Fe", "1a", 0.8279, 0.6641, 0.2811], ["Sn", "1a", 0.3305, 0.6666, 0.5022], ["Sn", "1a", 0.6642, 0.3359, 0.0027], ["V", "1a", 0.1658, 0.3418, 0.784], ["V", "1a", 0.1647, 0.8276, 0.7733], ["V", "1a", 0.3389, 0.1732, 0.2745], ["O", "1a", 0.0025, 0.9904, 0.6883], ["O", "1a", 0.0128, 0.0107, 0.1868], ["O", "1a", 0.0263, 0.523, 0.6561], ["O", "1a", 0.1563, 0.3229, 0.3967], ["O", "1a", 0.1578, 0.8384, 0.3941], ["O", "1a", 0.3206, 0.169, 0.8913], ["O", "1a", 0.3152, 0.6896, 0.89], ["O", "1a", 0.4679, 0.9643, 0.6539], ["O", "1a", 0.4727, 0.5164, 0.6564], ["O", "1a", 0.5005, 0.4752, 0.1547], ["O", "1a", 0.5028, 0.0357, 0.1543], ["O", "1a", 0.6305, 0.3196, 0.3877], ["O", "1a", 0.6747, 0.8401, 0.3955], ["O", "1a", 0.8343, 0.6798, 0.8979], ["O", "1a", 0.8385, 0.1671, 0.8936], ["O", "1a", 0.9556, 0.4811, 0.1572]], "relaxed_in": "r²SCAN+U (U = 2.5 eV on Fe and 1 eV on V)", "starting_structure": "a calculated one from the Materials Project"}, "ground_state": {"method": "r²SCAN+U", "program": "dft", "energy_above_hull_meV_per_atom": 42, "magnetic_order": "antiferromagnetic", "kind_of_order_is_decided_in_this_method": false}, "notes_on_the_results": {"notes": ["At Sn1 the calculation gives a contact hyperfine field of size 29.8 T.", "At Sn2 the calculation gives a contact hyperfine field of size 20.2 T.", "By Löwdin's projections, Sn1's valence shell holds 0.85 s and 1.47 p electrons, of which the p orbital along the axis of Vzz holds 0.48 electrons, and the two across it 0.50 each on average; Sn2's valence shell holds 0.85 s and 1.48 p electrons, of which the p orbital along the axis of Vzz holds 0.50 electrons, and the two across it 0.49 each on average. These counts move charge from anions to cations, so they compare only between sites with like neighbours, and to about 0.03 electron. In our tests an imbalance of under 0.2 electron followed the gradient poorly. In a few test crystals an s electron was worth about +3.6 mm/s of shift, and a p electron −0.4.", "The remaining notes are on the crystal's structure and ground state.", "The magnetic order is undecided, since the lowest states are too close to rank with confidence.", "The gap depends on the order: in r²SCAN+U and on the same k-points, another state, with a net moment of 9.0 μB per formula unit, has a gap that is 0.12 eV narrower.", "The electrons with a U may settle in several states, and this is the lowest that a search found in this cell."]}, "run_times": {"this_property": ["r²SCAN single point, 3 runs (56 atoms, spin-polarised): from 3.3 min (16 k-points) to 14 min (64 k-points) on 16 vCPUs (Intel Xeon), summing to 28 min.", "r²SCAN single point with electric field gradients (56 atoms, 64 k-points, spin-polarised): 10 min on 16 vCPUs (Intel Xeon).", "Together these used 10 vCPU-hours."]}}